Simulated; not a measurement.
{"material": "amorphous Sc₀.₆Ti₀.₄O₁.₂₄N₀.₃₁ on GaN", "family": "amorphous insulators on GaN and silicon carbide", "design": {"channel": "GaN", "host": "Sc", "guest": "Ti", "share": 0.4, "nitrogen": 0.2}, "what": "one cell of amorphous Sc₀.₆Ti₀.₄O₁.₂₄N₀.₃₁", "formula": "Sc25Ti17N13O52", "method": "Quenched from the melt with the learned potential PET-MAD, which also gave the vibrations, and relaxed with its cell in r²SCAN (our DFT code). The gap with vibrations is from one snapshot, so its difference from the gap at rest is noisy. A gap is at Γ. It passes over one filled level for every 20 anions, and up to as many empty ones that are spread over fewer than ten atoms. The optical permittivity is from r²SCAN in VASP.", "check_against_measurements": {"summary": "Barriers for holes were compared with 18 photoemission values from three groups, mostly of simple oxides on GaN. A change of insulator within one group's values was 0.63 eV off, against 1.03 eV for predicting no change, but among the metal oxides alone it was hardly better than predicting no change. Barriers for electrons failed the same check (1.6 eV off, no better than no change), and oxynitrides, the interface's own dipole and the other properties are unchecked.", "properties": {"barrier for holes": {"bar": "missed, with an error in a change of 0.63 eV, where 0.5 was allowed and predicting no change gives 1.03", "least_change_taken_as_resolved": "0.65 eV"}}, "failed": {"barrier for electrons": "an error in a change of 1.63 eV, against a bar of 0.50 and 1.60 for predicting no change"}}, "known_limit": "Against 12 measured cases on GaN and SiC, ten of this method's conduction edges were within about 0.8 eV, as often high as low. MgO's was about 3 eV too low, and that of an oxide of Al and Ti 1.5 eV too high. So a change in the barrier for electrons between insulators was no better than predicting none.", "caveats": ["By our own rule, a cell is partly crystallised if its cations' strongest Bragg peak is over half a perfect crystal's. Glassy ones have 0.15 to 0.4 of it, and some lie between.", "The hybrid's gaps of these glasses can miss those of real films by about 2 eV either way. Silica's is 9.9 eV against a measured 8.9 (Afanas'ev and Stesmans, 2000), and MgO's barriers on GaN are 2.3 eV for holes and 0.1 for electrons, against a measured 1.2 and 2.8 (Supardan and colleagues, 2019)."], "quench_ps": 13.8, "partly_crystallised": false, "density_g_cm3": 3.687, "optical_permittivity_zz": 5.162, "gap_ev": {"r2scan": 2.859, "hse06": 3.844, "dielectric_dependent_pbe0": 4.108, "dielectric_dependent_pbe0_with_vibrations": 4.014}, "cations": {"Sc": {"anions_around": 6.0, "median_bond_angstrom": 2.14}, "Ti": {"anions_around": 5.118, "median_bond_angstrom": 1.922}}, "largest_force_left_ev_angstrom": 0.027, "structure_from_learned_potential": {"lattice_angstrom": [[10.967, 0.0, 0.0], [0.0, 10.967, 0.0], [0.0, 0.0, 10.967]], "sites_fractional": [["Ti", 0.0979, 0.955, 0.5763], ["Sc", 0.5134, 0.4359, 0.3054], ["Ti", 0.9618, 0.341, 0.4541], ["O", 0.8008, 0.1848, 0.7652], ["Sc", 0.2119, 0.9968, 0.0276], ["O", 0.0568, 0.9162, 0.9714], ["Sc", 0.7291, 0.7703, 0.8952], ["Ti", 0.1062, 0.2714, 0.9577], ["O", 0.4759, 0.7427, 0.0396], ["N", 0.2584, 0.3582, 0.9276], ["O", 0.7781, 0.1348, 0.0342], ["Sc", 0.4273, 0.0526, 0.7327], ["Ti", 0.6475, 0.1143, 0.9347], ["O", 0.7648, 0.131, 0.2803], ["O", 0.6024, 0.0376, 0.7901], ["O", 0.7915, 0.4417, 0.7629], ["O", 0.796, 0.6226, 0.4563], ["N", 0.4855, 0.3474, 0.4758], ["Sc", 0.5924, 0.9655, 0.4454], ["Ti", 0.9853, 0.842, 0.8464], ["Sc", 0.7017, 0.7361, 0.3311], ["Sc", 0.8332, 0.265, 0.164], ["O", 0.1093, 0.833, 0.7215], ["O", 0.023, 0.3189, 0.8164], ["Ti", 0.0372, 0.4752, 0.1462], ["N", 0.5748, 0.5689, 0.5704], ["O", 0.1564, 0.1325, 0.8963], ["Sc", 0.7397, 0.5285, 0.1505], ["Sc", 0.1777, 0.2474, 0.7024], ["O", 0.1932, 0.0793, 0.6284], ["O", 0.982, 0.219, 0.3338], ["Ti", 0.3589, 0.7483, 0.4898], ["N", 0.2419, 0.4455, 0.6801], ["N", 0.0535, 0.485, 0.4323], ["O", 0.0179, 0.2794, 0.1066], ["O", 0.6632, 0.9117, 0.992], ["Sc", 0.4599, 0.7359, 0.2173], ["O", 0.2287, 0.2493, 0.3955], ["Sc", 0.3831, 0.1717, 0.482], ["Ti", 0.4244, 0.4498, 0.6017], ["O", 0.8358, 0.8941, 0.7952], ["O", 0.7199, 0.0945, 0.5108], ["O", 0.0778, 0.9871, 0.399], ["N", 0.8092, 0.3618, 0.5325], ["Ti", 0.7343, 0.5279, 0.592], ["Sc", 0.4188, 0.1149, 0.2055], ["O", 0.6678, 0.8682, 0.6059], ["O", 0.7637, 0.6693, 0.6905], ["N", 0.931, 0.9705, 0.585], ["O", 0.7043, 0.5946, 0.9619], ["Sc", 0.8536, 0.7931, 0.5662], ["Ti", 0.2127, 0.913, 0.3279], ["O", 0.0514, 0.4938, 0.9815], ["O", 0.5636, 0.743, 0.8122], ["O", 0.1421, 0.8937, 0.1791], ["O", 0.8882, 0.9328, 0.1994], ["O", 0.8362, 0.6806, 0.2201], ["N", 0.3777, 0.2349, 0.6956], ["O", 0.0124, 0.7132, 0.4837], ["Ti", 0.8813, 0.3064, 0.7019], ["Sc", 0.9068, 0.5506, 0.8783], ["O", 0.7869, 0.8735, 0.4119], ["O", 0.4959, 0.4594, 0.005], ["Sc", 0.7624, 0.0259, 0.6761], ["Sc", 0.2782, 0.7964, 0.7888], ["Sc", 0.6687, 0.2408, 0.4113], ["N", 0.9176, 0.7243, 0.9462], ["O", 0.4577, 0.0186, 0.5629], ["O", 0.0213, 0.2717, 0.5926], ["O", 0.5357, 0.0801, 0.0592], ["O", 0.6783, 0.3669, 0.2632], ["O", 0.5287, 0.126, 0.3587], ["Sc", 0.3459, 0.4118, 0.0957], ["Ti", 0.5796, 0.7311, 0.6466], ["Sc", 0.4672, 0.6112, 0.9051], ["Ti", 0.9545, 0.6127, 0.3584], ["O", 0.5984, 0.6061, 0.248], ["N", 0.2813, 0.6351, 0.8774], ["O", 0.7898, 0.3921, 0.0297], ["O", 0.1822, 0.4075, 0.2107], ["N", 0.069, 0.6298, 0.2207], ["O", 0.3769, 0.548, 0.2219], ["O", 0.037, 0.5727, 0.7477], ["O", 0.5168, 0.7777, 0.4408], ["O", 0.3014, 0.7525, 0.3146], ["Sc", 0.8924, 0.0238, 0.3876], ["Sc", 0.7259, 0.9905, 0.1567], ["Sc", 0.2245, 0.5704, 0.3153], ["Ti", 0.1845, 0.5052, 0.8349], ["N", 0.3549, 0.9418, 0.8827], ["O", 0.4288, 0.3016, 0.2044], ["O", 0.321, 0.0317, 0.3459], ["O", 0.8986, 0.4516, 0.2414], ["N", 0.4955, 0.4603, 0.7661], ["O", 0.3017, 0.5873, 0.492], ["Sc", 0.1229, 0.5702, 0.5843], ["Sc", 0.9856, 0.8023, 0.1236], ["O", 0.6014, 0.8755, 0.2479], ["O", 0.2299, 0.8509, 0.5052], ["Sc", 0.6587, 0.4194, 0.9033], ["Ti", 0.4168, 0.3287, 0.833], ["Ti", 0.4761, 0.9104, 0.0013], ["Ti", 0.1445, 0.2386, 0.2622], ["O", 0.3713, 0.9378, 0.1285], ["O", 0.4008, 0.7574, 0.6546], ["O", 0.5654, 0.2555, 0.8965], ["O", 0.2289, 0.1514, 0.1434]]}, "structure_after_r2scan": {"lattice_angstrom": [[10.924, -0.053, 0.089], [-0.053, 11.002, 0.011], [0.089, 0.011, 11.061]], "sites_fractional": [["Ti", 0.0986, 0.9648, 0.573], ["Sc", 0.5122, 0.4321, 0.3126], ["Ti", 0.9632, 0.3351, 0.4587], ["O", 0.801, 0.1806, 0.7653], ["Sc", 0.2118, 0.0017, 0.0269], ["O", 0.045, 0.9418, 0.9818], ["Sc", 0.7291, 0.7767, 0.8934], ["Ti", 0.109, 0.2688, 0.9551], ["O", 0.4741, 0.743, 0.0367], ["N", 0.2585, 0.3625, 0.9325], ["O", 0.7825, 0.1274, 0.0372], ["Sc", 0.428, 0.0535, 0.734], ["Ti", 0.6547, 0.1112, 0.9361], ["O", 0.7581, 0.1264, 0.2812], ["O", 0.5976, 0.0355, 0.7931], ["O", 0.799, 0.4385, 0.7689], ["O", 0.7957, 0.6219, 0.4543], ["N", 0.483, 0.3367, 0.4783], ["Sc", 0.5925, 0.9611, 0.4464], ["Ti", 0.9807, 0.8752, 0.8498], ["Sc", 0.7012, 0.7331, 0.333], ["Sc", 0.8293, 0.2636, 0.1693], ["O", 0.1093, 0.8572, 0.7297], ["O", 0.0292, 0.3149, 0.8153], ["Ti", 0.0366, 0.4804, 0.1322], ["N", 0.5876, 0.5636, 0.5919], ["O", 0.1691, 0.1349, 0.8881], ["Sc", 0.7386, 0.5293, 0.1483], ["Sc", 0.1817, 0.2476, 0.7047], ["O", 0.2048, 0.0912, 0.6111], ["O", 0.9752, 0.2215, 0.3303], ["Ti", 0.3501, 0.7512, 0.4859], ["N", 0.2444, 0.4378, 0.6713], ["N", 0.0492, 0.4793, 0.4242], ["O", 0.0159, 0.2831, 0.1], ["O", 0.659, 0.9084, 0.9965], ["Sc", 0.4623, 0.73, 0.2126], ["O", 0.2256, 0.2474, 0.385], ["Sc", 0.3726, 0.1613, 0.4786], ["Ti", 0.4232, 0.4164, 0.6217], ["O", 0.8247, 0.9191, 0.8145], ["O", 0.7179, 0.0896, 0.5111], ["O", 0.0729, 0.9896, 0.3979], ["N", 0.8117, 0.3609, 0.541], ["Ti", 0.7496, 0.5278, 0.5984], ["Sc", 0.4199, 0.1158, 0.2055], ["O", 0.6749, 0.8546, 0.6136], ["O", 0.8148, 0.6604, 0.6944], ["N", 0.931, 0.9664, 0.5892], ["O", 0.7243, 0.5947, 0.9624], ["Sc", 0.8597, 0.7873, 0.5588], ["Ti", 0.2066, 0.9122, 0.3251], ["O", 0.0411, 0.5017, 0.9687], ["O", 0.5711, 0.7281, 0.8064], ["O", 0.1421, 0.8923, 0.1769], ["O", 0.8857, 0.9337, 0.204], ["O", 0.8347, 0.6839, 0.2184], ["N", 0.3861, 0.2417, 0.7046], ["O", 0.015, 0.7087, 0.4704], ["Ti", 0.8841, 0.3032, 0.7062], ["Sc", 0.9104, 0.5776, 0.8525], ["O", 0.7808, 0.874, 0.4131], ["O", 0.4983, 0.4642, 0.0093], ["Sc", 0.7578, 0.0218, 0.6761], ["Sc", 0.2707, 0.7964, 0.7884], ["Sc", 0.6604, 0.2372, 0.4172], ["N", 0.9243, 0.7433, 0.937], ["O", 0.4565, 0.0144, 0.5654], ["O", 0.0244, 0.2694, 0.5953], ["O", 0.538, 0.0809, 0.0601], ["O", 0.6789, 0.3648, 0.2806], ["O", 0.5243, 0.1182, 0.3601], ["Sc", 0.3482, 0.4129, 0.1015], ["Ti", 0.5643, 0.7276, 0.6396], ["Sc", 0.4636, 0.6106, 0.9044], ["Ti", 0.9523, 0.6088, 0.3509], ["O", 0.5981, 0.6029, 0.2505], ["N", 0.28, 0.6341, 0.8757], ["O", 0.7623, 0.3768, 0.0454], ["O", 0.179, 0.4124, 0.2041], ["N", 0.0679, 0.632, 0.2117], ["O", 0.3773, 0.548, 0.2242], ["O", 0.0565, 0.5773, 0.7398], ["O", 0.5169, 0.7722, 0.4527], ["O", 0.3043, 0.7583, 0.3123], ["Sc", 0.8869, 0.0232, 0.3831], ["Sc", 0.7228, 0.9883, 0.1583], ["Sc", 0.2198, 0.5759, 0.3084], ["Ti", 0.1884, 0.5041, 0.8323], ["N", 0.3536, 0.9385, 0.8816], ["O", 0.4315, 0.3014, 0.2061], ["O", 0.3161, 0.0298, 0.3425], ["O", 0.8971, 0.4564, 0.2261], ["N", 0.4937, 0.452, 0.7784], ["O", 0.2894, 0.5951, 0.4818], ["Sc", 0.1277, 0.5581, 0.5746], ["Sc", 0.983, 0.8066, 0.1208], ["O", 0.5962, 0.8695, 0.2519], ["O", 0.2217, 0.8532, 0.5039], ["Sc", 0.6648, 0.4226, 0.9075], ["Ti", 0.4243, 0.3215, 0.8514], ["Ti", 0.4733, 0.9124, 0.0006], ["Ti", 0.1395, 0.2443, 0.2554], ["O", 0.3684, 0.9436, 0.1243], ["O", 0.3895, 0.7538, 0.6534], ["O", 0.5749, 0.254, 0.9034], ["O", 0.2275, 0.1558, 0.1396]]}, "run_times": ["r²SCAN and HSE06 on the channel's crystal in our DFT code (4 atoms): 11 s on 16 vCPUs (Intel Xeon).", "melt, quench and vibrations of the glass with PET-MAD, 6 runs (107 atoms): 1,372 to 1,463 s each on 4 vCPUs (Intel Xeon).", "r²SCAN relaxation of the glass in our DFT code, 6 runs (107 atoms): 263 to 483 s each on 16 vCPUs (AMD EPYC, Intel Xeon).", "levels of the glass in our DFT code, once with HSE06 and twice with dielectric-dependent PBE0, 6 runs (107 atoms): 441 to 778 s each on 16 vCPUs (Intel Xeon).", "melt and quench of the insulator on the channel with PET-MAD, 10 runs (291 atoms): 574 to 1,604 s each on 16 vCPUs (AMD EPYC, Intel Xeon).", "r²SCAN relaxation of the stack in our DFT code, 10 runs (381 atoms): 339 to 1,363 s each on 16 vCPUs (Intel Xeon)."]}